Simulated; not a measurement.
{"formula": "Sr2GaGe6", "space_group": "C2/m", "property": "electric field gradients and quadrupole couplings", "method": {"name": "r²SCAN", "program": "dft", "known_error": "In our tests on 74 crystals, 83 quadrupole couplings of various elements lay typically 10% from the measured ones, and within 25% four times in five, though small ones can be far off."}, "notes": ["The gradients are for atoms at rest. Vzz is the tensor's principal value of largest size. A coupling is the size of eQVzz/h, for the isotope's tabulated quadrupole moment Q (Stone, IAEA, INDC(NDS)-0833, 2021). A site's number counts its element's sites in the structure's order."], "values": {"sites": {"Sr": {"Vzz_1e21_V_per_m2": -2.77, "asymmetry": 0.6, "isotope": "87Sr", "quadrupole_coupling_size_MHz": 20.4, "highest_NQR_line_MHz": 3.3}, "Ga": {"Vzz_1e21_V_per_m2": -4.96, "asymmetry": 0.03, "Vzz_axis": "along a", "isotope": "69Ga", "quadrupole_coupling_size_MHz": 20.5, "highest_NQR_line_MHz": 10.2}, "Ge1": {"Vzz_1e21_V_per_m2": -5.59, "asymmetry": 0.33, "isotope": "73Ge", "quadrupole_coupling_size_MHz": 26.5, "highest_NQR_line_MHz": 4.38}, "Ge2": {"Vzz_1e21_V_per_m2": -9.73, "asymmetry": 0.55, "isotope": "73Ge", "quadrupole_coupling_size_MHz": 46.1, "highest_NQR_line_MHz": 7.5}, "Ge3": {"Vzz_1e21_V_per_m2": 8.12, "asymmetry": 0.55, "isotope": "73Ge", "quadrupole_coupling_size_MHz": 38.5, "highest_NQR_line_MHz": 6.26}, "Ge4": {"Vzz_1e21_V_per_m2": -5.15, "asymmetry": 0.3, "isotope": "73Ge", "quadrupole_coupling_size_MHz": 24.4, "highest_NQR_line_MHz": 4.04}, "Ge5": {"Vzz_1e21_V_per_m2": -7.49, "asymmetry": 0.36, "isotope": "73Ge", "quadrupole_coupling_size_MHz": 35.5, "highest_NQR_line_MHz": 5.86}}}, "structure": {"cell": {"a": 8.189, "b": 9.138, "c": 11.256, "beta": 100.81}, "sites": [["Sr", "8j", 0.0843, 0.2484, 0.3341], ["Ga", "4i", 0.1973, 0, 0.7988], ["Ge", "4i", 0.0696, 0, 0.1067], ["Ge", "4i", 0.1451, 0, 0.563], ["Ge", "4i", 0.3607, 0, 0.4313], ["Ge", "4i", 0.4852, 0, 0.1071], ["Ge", "8j", 0.2227, 0.2911, 0.8916]], "relaxed_in": "r²SCAN", "starting_structure": "a calculated one from the Alexandria database"}, "ground_state": {"method": "r²SCAN", "program": "dft", "energy_above_hull_meV_per_atom": 62, "magnetic_order": "none"}, "notes_on_the_results": {"notes": ["By Löwdin's projections, Ga's p orbital along the axis of Vzz holds 0.73 electrons, and the two across it 0.64 each on average. These counts move charge from anions to cations, so they compare only between sites with like neighbours, and to about 0.03 electron. In our tests an imbalance of under 0.2 electron followed the gradient poorly.", "At Sr, Ge1, Ge2, Ge3, Ge4 and Ge5, a coarser mesh of k-points may change the gradient by up to a quarter, or by 0.04 × 10²¹ V/m² where it is small."]}, "run_times": {"this_property": ["r²SCAN single point with electric field gradients, 2 runs (18 atoms): 22 s (240 k-points) and 44 s (512 k-points) on 16 vCPUs (AMD EPYC).", "r²SCAN single point (18 atoms, 240 k-points): 37 s on 16 vCPUs (AMD EPYC).", "Together these used 27 vCPU-minutes."]}}